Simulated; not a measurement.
{"formula": "CuNiO2", "space_group": "P6_3/mmc", "property": "magnetic ordering temperature, exchange couplings and magnons", "method": {"name": "r²SCAN linear response, with a classical Monte Carlo", "program": "The DFT code and UppASD 6.0.2"}, "notes": ["The spins are turned slightly, with all the electrons free to relax, and the energy is mapped on E = −Σ J e·e over pairs of unit vectors, so a positive J favours parallel spins.", "The response leaves out the U with which the crystal was relaxed.", "The Curie–Weiss temperature is much rougher than an ordering temperature, and can have the wrong sign where couplings compete.", "A coupling's neighbours are the number of such pairs that an atom of its first site has, on average.", "The remaining notes are on the crystal's structure and ground state.", "r²SCAN+U can choose the wrong magnetic order, or give one to a crystal that really has none."], "caution": "Some of these results are doubtful; see the notes after them.", "values": {"curie_temperature_K": 331, "mean_field_temperature_K": 385, "curie_weiss_temperature_K": 385, "model_keeps_the_order": true, "magnon_bandwidth_meV": 287, "spin_wave_stiffness_meV_Å2": 816, "exchange_stiffness_pJ_per_m": 7.8, "mean_spins_with_what_they_induce_μB": {"Ni": 1.0}, "chief_couplings": [{"pair": "Ni–Ni", "distance_Å": 2.93, "neighbours": 6, "J_meV": 7.61}, {"pair": "Ni–Ni", "distance_Å": 5.66, "neighbours": 2, "J_meV": 5.15}, {"pair": "Ni–Ni", "distance_Å": 5.86, "neighbours": 6, "J_meV": 5.49}, {"pair": "Ni–Ni", "distance_Å": 6.37, "neighbours": 12, "J_meV": 0.37}, {"pair": "Ni–Ni", "distance_Å": 7.75, "neighbours": 12, "J_meV": 0.16}, {"pair": "Ni–Ni", "distance_Å": 8.14, "neighbours": 12, "J_meV": 0.43}]}, "structure": {"cell": {"a": 2.929, "c": 11.311}, "sites": [["Cu", "2c", "1/3", "2/3", 0.25], ["Ni", "2a", 0, 0, 0], ["O", "4f", "1/3", "2/3", 0.0895]], "relaxed_in": "r²SCAN+U (U = 3 eV on Cu and 2.4 eV on Ni)", "starting_structure": "a calculated one from the Alexandria database"}, "ground_state": {"method": "r²SCAN+U", "program": "dft", "energy_above_hull_meV_per_atom": 134, "magnetic_order": "ferromagnetic"}, "notes_on_the_results": {"notes": ["An oxide or a halide without a gap is often a false metal, whose couplings can be far from the real crystal's.", "In this calculation it is a metal. The moment on Cu (0.13 μB) counts as induced, and not as a spin. Induced moments are by Hirshfeld's partitioning.", "All of one atom's couplings add up to: Ni +99.5 meV. The model fades them out between 12 and 24 Å, and each sum is of the faded ones, though the chief couplings are given whole.", "In the model this order is stable against every small turn, so no spiral, canting or other order lies lower.", "Moments this small change their size as they turn, which the model leaves out, so the temperatures may be wrong by a factor of two or more.", "The magnons are from linear spin-wave theory without anisotropy. Their stiffness is the geometric mean of three principal values that run from 640 to 920 meV Å². The higher magnons would be broadened by the electrons' spin flips. The model holds these small moments at a fixed size, so its magnons may be far off.", "The response is on a k-mesh of 1,445 points, with a smearing of 0.1 eV.", "A metal's distant couplings converge slowly. In our test on 142 metals of up to 16 atoms, by the force theorem, a k-mesh 1.5 times as fine, with the couplings faded out by 36 Å, changed the mean-field temperature by a median 1%. It changed those stiffnesses and magnon speeds that we would give as values by a median 3%, and one in ten by over 14%, and it reversed the order's stability against small turns in 9 of the metals.", "The remaining notes are on the crystal's structure and ground state.", "Another structure of this formula, one from the Materials Project in space group C2/m, lies 118 meV per atom below the crystal.", "The crystal comes out as a metal with its U, which suits insulators: a U favours moments, and an order of charges or orbitals that would open a gap can be missed."]}, "run_times": {"this_property": ["r²SCAN single point (8 atoms, 243 k-points, spin-polarised, light settings): 17 s on 4 vCPUs (Intel Xeon).", "r²SCAN single point with exchange couplings (8 atoms, 1,445 k-points, spin-polarised): 3.8 min on 8 vCPUs (Intel Xeon).", "UppASD, classical Heisenberg Monte Carlo temperature scan with the model's ground state and spin waves (2 spins and 1,424 couplings per cell, supercells of some thousands of spins): 7.5 min on 2 vCPUs (Intel Xeon).", "Together these used 46 vCPU-minutes."]}}